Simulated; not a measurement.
{"formula": "BaSrMo2O6", "space_group": "I4/mmm", "property": "orbital make-up of the electronic states", "method": {"name": "r²SCAN+U (U = 2.7 eV on Mo), with Löwdin's projections of the states", "program": "our DFT code", "known_error": "In our tests on eleven compounds of Cr to Ni, VASP's U, which acts on other orbitals than our DFT code's, gave the d states 1 to 9 points more of the valence edge, in one made the lowest empty state another band's, and moved the d states' centre up by up to 0.4 eV and the anion's p down by up to 0.6 in the five where those were compared, while another choice of orbitals often changes a share by 10 to 60% of itself."}, "notes": ["Our DFT code projects the states on free atoms' orbitals, made orthogonal by Löwdin's method, and our own script averages over energy, so counts and shares are approximate.", "A shell's centre is the mean energy of the middle 80% of its filled states, over all its element's atoms, and its marks are the means around their 10% and 90% points. Its count includes its share of the bonds, so a formally empty shell has one too.", "What a shell has below the lowest energy that is counted, as in the 2s bands of N, O and F, is left out, so its count can be short.", "Energies are from the Fermi level, and states are counted down to −12 eV, or −17 for Ba 5p. A shell may have gaps between its marks, so its centre is a mean and needn't be a level. Weight in a distant band can pull a mark far out, and the centre too.", "The U lowers the filled states of the shell that it acts on and raises the empty ones, so these figures depend on its size.", "Densities of states are of both spins, and are converged to about 5%, except beside narrow peaks and in dips. Those at the Fermi level are averaged over about 0.1 eV, so beside a steep edge they take in its tail.", "The rest of the states lies in shells that aren't named, such as most elements' outer s, or in no orbital, as between the atoms. Most metals' empty p shells aren't projected on, so their neighbours' counts and shares take in part of that weight.", "The empty d shells of Ba and Sr are projected on for the shares, and not for the counts.", "The d shells of Ba and Sr are wide enough to take in part of the neighbours' states, so their weight at the Fermi level can be too high.", "These states are calculated without spin–orbit coupling, which would split Ba 5p.", "The remaining notes are on the crystal's structure and ground state.", "r²SCAN+U can choose the wrong magnetic order, or give one to a crystal that really has none.", "With a U, an order of the d orbitals can distort a crystal far more than it really does."], "caution": "Some of these results are doubtful; see the notes after them.", "structure": {"cell": {"a": 5.798, "c": 7.875}, "sites": [["Ba", "2a", 0, 0, 0], ["Sr", "2b", 0, 0, 0.5], ["Mo", "4d", 0, 0.5, 0.25], ["O", "4c", 0, 0.5, 0], ["O", "8f", 0.25, 0.25, 0.25]], "relaxed_in": "r²SCAN+U (U = 2.7 eV on Mo)", "starting_structure": "a calculated one from the Materials Project"}, "values": {"filled_shells": {"Ba 5p": {"electrons_per_atom": 5.9, "centre_eV": -12.37, "lower_mark_eV": -12.6, "upper_mark_eV": -10.4}, "Mo 4d": {"electrons_per_atom": 3.8, "centre_eV": -4.31, "lower_mark_eV": -6.8, "upper_mark_eV": -0.5}, "O 2p": {"electrons_per_atom": 5.0, "centre_eV": -4.4, "lower_mark_eV": -6.5, "upper_mark_eV": -2.4}}, "states_at_the_fermi_level_per_eV_per_atom": 0.14, "mean_states_per_eV_per_atom_in_ranges_from_the_fermi_level": {"−1.5 to 0 eV": 0.26, "−0.3 to 0 eV": 0.21, "0 to 0.3 eV": 0.14, "0 to 1.5 eV": 0.13}, "shares_at_the_fermi_level_percent": {"Mo 4d": 62, "O 2p": 32, "Ba 5d": 2, "Sr 4d": 1, "the rest": 3}, "states_at_the_fermi_level_per_eV_per_atom_of_its_element": {"Ba 5d": 0.026, "Sr 4d": 0.02, "Mo 4d": 0.42, "O 2p": 0.073}}, "ground_state": {"method": "r²SCAN+U", "program": "our DFT code", "energy_above_hull_meV_per_atom": 31, "magnetic_order": "antiferromagnetic", "kind_of_order_is_decided_in_this_method": false}, "notes_on_the_results": {"notes": ["Averaged over about 0.1 eV, the curve that gives the ranges' means has 0.030 at its own Fermi level, so the figures at the Fermi level depend much on how the states are smeared and sampled.", "Within 1.5 eV of the Fermi level the density of states, per eV and atom and averaged over about 0.1 eV, is highest (0.44) at −0.65 eV. It stays above half of that from −1.08 to −0.12 eV. Within 1.5 eV of the Fermi level it is lowest (0.000) at +1.45 eV.", "The remaining notes are on the crystal's structure and ground state.", "The crystal's relaxation began in space group Fm-3m with 10 atoms in the primitive cell, and didn't keep that symmetry.", "The magnetic order is undecided, since a last start reached a state below the one that is given, and no other orders were tried there.", "Relaxed from bonds that are long and short in turn from ion to ion, which the starting structure's symmetry forbids, the crystal reaches a state with opposed spins that lies 99 meV per Mo below the state that is given, with a gap of about 0.9 eV. That shifts atoms by up to 0.04 Å, and the gain includes any tilts or other moves that come with it. So it would distort, and the values are the undistorted crystal's.", "The electrons with a U may settle in several states, and this is the lowest that a search found in this cell.", "The crystal comes out as a metal with its U, which suits insulators: a U favours moments, and an order of charges or orbitals that would open a gap can be missed."]}, "run_times": {"this_property": ["Our DFT code, r²SCAN+U single point with density of states, 2 runs (20 atoms, 180 k-points, 1,296-point k-mesh for the density of states, spin-polarised): 74 to 84 s each on 16 vCPUs (AMD EPYC).", "Of these, the runs added for the analysis of the shells (methods run: r²SCAN+U) used 20 vCPU-minutes.", "Of these, the runs added for the analysis of the Fermi level (methods run: r²SCAN+U) used 22 vCPU-minutes.", "A calculation may also rest on runs that weren't added for it."]}}